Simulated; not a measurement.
{"material": "amorphous Si₄O₅N₂", "defect": "Y in place of Si", "method": "These results are calculated by density functional theory, in the hybrid HSE06 unless a key names another functional. The film is modelled by 6 periodic cells, with no surface, which were chosen from 32 for a low energy, a wide gap and few dangling bonds. First learned NEP potentials quenched them from the melt at about 4 K/ps and a chosen density, with springs against gas molecules, and the learned PET-MAD-S 1.6 annealed those. r²SCAN then aged each by keeping whichever of over 100 local disturbances lowered it, and r²SCAN+rVV10 relaxed it to zero stress. Plain r²SCAN then relaxed its atoms once more. Each site is a random Si atom of a cell. The film only relaxes about the defect, and isn't melted or annealed with it, so an impurity that was there during growth may be bonded otherwise. Our plane-wave PAW DFT code relaxed each charge at fixed volume and spin, first in r²SCAN (500 eV) from distorted starts and from the neighbouring charges' structures, and then in HSE06 (450 eV) from the best of those, at the k-point (¼, ¼, ¼), with Γ too for the band edges. Spin–orbit coupling and zero-point motion are left out. Charged cells have Kumagai and Oba's correction, and vertical levels that of Gake et al., both in our own code, with the film's dielectric constants from perturbation theory in r²SCAN, at Γ in one to three of its cells.", "known_error": "In our tests, mostly on vacancies, H and main-group guests in oxides and nitrides, a site's thermodynamic level in HSE06 moved by 0.05 eV in VASP at the same structures (root mean square), by 0.2 in a cell four times as large, and by 0.2 with 60% more starts, which moved a mean of six sites by 0.1. Most hardly moved, and a few by 1 eV or more. Those starts moved HSE06's vertical levels by 0.4 eV, and formation energies in both HSE06 and r²SCAN by 0.2, apart from two sites in Si₃N₄. Where we compared them, HSE06's gaps of such cells lay from about 1.5 eV under measured ones (SiO₂ and AlN) to about 1 over (Nb₂O₅), so whether a level near an edge is in a real film's gap isn't settled.", "check_against_measurements": "We found no measured level of an identified defect in an amorphous nitride. In HSE06, eleven vertical levels in amorphous oxides were 0.9 eV from measured absorption, photoemission and detrapping energies (root mean square), which misses our bar of 0.6, though an absorption also has the attraction that these leave out. The error in a change was 1.2 eV, against 2.1 for predicting none. HSE06's thermodynamic levels in two silicate glasses failed against redox potentials in melts: under 80% of pairs were in order, and changes were worse than predicting none. A melt compensates each charge and these cells don't, and the errors follow the defect's charge, by about 1 eV for each unit.", "warnings": ["Some of these results are doubtful; see the notes after them."], "definitions": "A level is the Fermi level at which two relaxed charges are equal in energy, whatever barrier lies between them. A vertical level keeps the atoms of its first charge, and has no attraction between electron and hole. Each method's edges are its own highest filled and lowest empty levels of the same cell with nothing added. They can be tail states, and they and the film's own traps can lie on the miscoordinated atoms that a fast quench leaves. U is the level at which a charge gains an electron less that at which it loses one. It is given only at sites where every carrier is on or beside the defect, and the spin on the Y changes in both steps with no bond between anions made or broken, so its mean needn't be the difference of the mean levels. A carrier counts as spread if under about half of it lies in a sphere of 15 atoms' volume. So small a cell can't hold a shallow, hydrogen-like state. A state with no unpaired electron is spin-restricted. Each method has its own state of each charge, which is the lowest that it found, except that one with a spread carrier has to be 0.7 eV lower to count, and one with a carrier trapped elsewhere 0.5 eV. Charges that weren't tried can be lower, as the film itself can trap further carriers. A bond is any contact within 0.45 Å of the covalent radii's sum that no third atom bridges at over 80°. Formation energies have the Fermi level at the method's own valence edge, and exchange atoms with hcp Y and Si. They leave out what the glass itself gained, where undoing the defect shows a gain. If the Y held all the change, its formal valence would be the charge plus 4. An atom's spin or share is that in its Voronoi cell.", "charges_tried": ["0", "−1"], "site": "3 of 6", "place_angstrom": [7.33, 9.91, 4.32], "bonds_of_the_Si_that_was_there_in_r2scan": "N at 1.62, O at 1.69, N at 1.80, N at 1.82 Å", "the_host_cells_atoms_by_number_of_bonds_in_r2scan": {"N": {"2": 1, "3": 19}, "O": {"2": 49, "3": 1}, "Si": {"4": 40}}, "structure_before_relaxing_made_from_the_r2scan_host": {"lattice_angstrom": [[11.6, 0.267, -0.137], [0.267, 11.379, 0.111], [-0.137, 0.111, 11.269]], "positions_angstrom": {"N1": [10.66, 8.31, 9.76], "N2": [6.32, 10.65, 8.86], "N3": [9.03, 11.58, 1.66], "N4": [0.38, 2.73, 5.43], "N5": [5.75, 4.04, 0.46], "N6": [9.39, 2.13, 3.01], "N7": [0.46, 5.58, 5.05], "N8": [8.71, 9.1, 3.46], "N9": [8.63, 5.84, 7.69], "N10": [0.14, 0.65, 1.58], "N11": [6.67, 2.21, 2.33], "N12": [10.75, 4.31, 6.97], "N13": [6.75, 9.85, 6.01], "N14": [4.08, 11.04, 10.7], "N15": [3.14, 1.03, 8.37], "N16": [11.04, 7.17, 7.24], "N17": [11.23, 8.55, 4.75], "N18": [7.51, 11.49, 4.0], "N19": [1.23, 5.93, 2.29], "N20": [3.11, 2.29, 5.88], "O21": [8.53, 3.52, 9.01], "O22": [10.58, 6.41, 0.52], "O23": [11.06, 1.41, 7.45], "O24": [10.73, 4.4, 2.2], "O25": [3.9, 9.74, 8.29], "O26": [10.17, 6.84, 2.97], "O27": [8.75, 8.47, 7.62], "O28": [2.94, 11.08, 1.73], "O29": [3.9, 3.63, 8.17], "O30": [2.16, 3.85, 3.79], "O31": [10.66, 10.77, 3.22], "O32": [3.96, 5.94, 7.03], "O33": [4.07, 2.56, 1.99], "O34": [8.33, 3.08, 0.31], "O35": [1.47, 10.13, 3.6], "O36": [3.3, 7.2, 0.8], "O37": [1.34, 1.04, 10.48], "O38": [1.55, 10.59, 7.69], "O39": [4.62, 1.1, 4.02], "O40": [4.81, 9.13, 1.45], "O41": [5.85, 6.69, 0.59], "O42": [3.05, 4.59, 0.67], "O43": [1.83, 1.27, 3.64], "O44": [1.87, 7.54, 6.35], "O45": [5.56, 0.97, 6.52], "O46": [10.76, 10.06, 7.71], "O47": [6.25, 8.66, 4.02], "O48": [3.63, 11.07, 6.06], "O49": [3.56, 2.44, 10.71], "O50": [9.65, 4.41, 4.5], "O51": [1.16, 6.38, 10.83], "O52": [8.02, 4.45, 2.36], "O53": [11.61, 11.2, 5.51], "O54": [8.81, 10.16, 10.03], "O55": [7.75, 1.23, 9.98], "O56": [11.31, 10.87, 10.62], "O57": [6.25, 4.62, 7.84], "O58": [5.22, 0.18, 1.65], "O59": [1.4, 2.96, 7.97], "O60": [4.95, 8.57, 10.26], "O61": [7.26, 5.57, 10.06], "O62": [10.77, 5.58, 9.39], "O63": [6.6, 7.23, 6.44], "O64": [3.04, 6.22, 4.48], "O65": [4.67, 5.67, 9.63], "O66": [4.3, 8.2, 5.75], "O67": [10.1, 9.19, 1.02], "O68": [8.22, 11.56, 7.68], "O69": [10.29, 2.01, 10.48], "O70": [8.93, 7.15, 5.3], "Si71": [2.94, 1.07, 10.08], "Si72": [4.12, 3.39, 0.61], "Si73": [5.16, 1.51, 2.57], "Si74": [10.22, 0.91, 2.2], "Si75": [3.32, 6.95, 5.93], "Si76": [3.11, 10.95, 7.59], "Si77": [11.1, 5.98, 1.97], "Si78": [1.48, 0.11, 2.59], "Si79": [4.7, 5.01, 8.13], "Si80": [7.89, 1.13, 2.8], "Si81": [7.65, 4.85, 8.64], "Si82": [8.73, 2.47, 10.25], "Si83": [4.25, 1.02, 5.56], "Si84": [11.66, 11.25, 7.12], "Si85": [5.82, 5.58, 10.8], "Si86": [10.34, 5.67, 7.84], "Si87": [4.74, 7.85, 0.46], "Si88": [5.88, 8.44, 5.6], "Si89": [10.32, 8.54, 8.07], "Si90": [9.41, 10.02, 2.23], "Si91": [8.19, 7.19, 6.76], "Si92": [10.2, 9.68, 10.7], "Si93": [9.71, 7.88, 4.1], "Si94": [9.41, 3.85, 3.0], "Si95": [1.88, 2.52, 4.67], "Si96": [2.24, 5.98, 0.85], "Si97": [0.07, 2.6, 7.14], "Si98": [2.92, 2.53, 7.57], "Si99": [11.06, 4.46, 5.28], "Si100": [11.49, 0.99, 10.96], "Si101": [11.18, 6.78, 10.39], "Si102": [7.14, 3.5, 1.34], "Si103": [1.76, 5.41, 3.88], "Si104": [6.72, 11.09, 7.17], "Si105": [0.36, 7.08, 5.94], "Si106": [4.88, 10.02, 9.55], "Si107": [7.88, 11.23, 9.26], "Si108": [11.73, 10.12, 4.33], "Si109": [4.36, 10.63, 1.11], "Y110": [7.33, 9.91, 4.32]}}, "gap_in_hse06_ev": 5.06, "gap_in_r2scan_ev": 4.09, "levels": [{"charges": "0/−1", "above_valence_edge_in_hse06_ev": 1.79, "below_conduction_edge_in_hse06_ev": 3.27, "above_valence_edge_in_r2scan_ev": 1.21, "notes_on_hse06": ["Here the spin changes on the atoms beside the Y, and hardly on the Y itself."]}], "vertical_levels": [{"from_charge": "0", "to_charge": "−1", "above_valence_edge_in_hse06_ev": 3.56, "below_conduction_edge_in_hse06_ev": 1.5}, {"from_charge": "−1", "to_charge": "0", "above_valence_edge_in_hse06_ev": 0.07, "below_conduction_edge_in_hse06_ev": 4.99}], "states_in_hse06": [{"charge": "0", "unpaired_electrons": 1, "carriers": "on or beside the defect", "lowest_of_the_charges_tried_at_fermi_levels": "below 1.79 eV", "formation_energy_in_r2scan_ev": -0.22, "bonds_of_the_added_Y": "O at 2.08, N at 2.28, N at 2.29, N at 2.31, O at 2.55, O at 2.75 Å", "atoms_with_most_spin": [{"atom": "N18", "spin": 0.86, "from_the_added_atom_angstrom": 2.3, "bonds": "Si at 1.66, Y at 2.28 Å"}], "unpaired_electrons_tried_in_either_method": [1], "starts": {"HSE06": 3, "r²SCAN": 9}, "largest_force_ev_per_angstrom": 0.017, "relaxed_positions_of_atoms_that_moved_over_0.15_angstrom": {"N6": [9.48, 2.18, 2.9], "N8": [8.64, 9.01, 3.16], "N13": [6.3, 9.85, 5.93], "N18": [7.78, 11.66, 4.23], "O32": [3.82, 5.81, 7.07], "O39": [4.74, 1.05, 4.09], "O47": [5.92, 7.93, 4.23], "O55": [7.83, 1.19, 9.82], "O56": [11.37, 10.93, 10.48], "O58": [5.27, 0.09, 1.86], "O63": [6.56, 7.25, 6.75], "O66": [4.16, 8.15, 6.1], "O67": [10.25, 9.3, 0.91], "O68": [8.16, 11.4, 7.54], "O70": [8.8, 7.23, 5.27], "Si75": [3.21, 6.89, 6.02], "Si88": [5.74, 8.29, 5.78], "Si104": [6.62, 10.99, 7.09], "Y110": [6.56, 9.82, 3.63]}}, {"charge": "−1", "unpaired_electrons": 0, "lowest_of_the_charges_tried_at_fermi_levels": "above 1.79 eV", "formation_energy_in_r2scan_ev": 0.99, "correction_included_in_hse06_ev": 0.14, "bonds_of_the_added_Y": "O at 2.12, N at 2.24, N at 2.30, N at 2.33, O at 2.41, O at 2.90 Å", "unpaired_electrons_tried_in_either_method": [0], "starts": {"HSE06": 1, "r²SCAN": 7}, "largest_force_ev_per_angstrom": 0.027, "relaxed_positions_of_atoms_that_moved_over_0.15_angstrom": {"N8": [8.68, 9.04, 3.19], "N11": [6.78, 2.12, 1.83], "N13": [6.36, 9.88, 5.97], "N14": [4.17, 11.11, 10.82], "N18": [7.18, 12.08, 3.93], "O25": [3.84, 9.79, 8.45], "O32": [3.81, 5.81, 7.02], "O33": [4.36, 2.52, 2.2], "O34": [8.47, 3.23, 0.13], "O38": [1.5, 10.66, 7.9], "O39": [4.43, 0.95, 4.07], "O42": [3.14, 4.55, 0.89], "O47": [5.91, 8.01, 4.23], "O48": [3.49, 11.08, 6.19], "O49": [3.62, 2.45, 10.91], "O53": [11.76, 11.14, 5.54], "O55": [7.87, 1.23, 9.88], "O56": [11.39, 10.94, 10.49], "O58": [5.29, -0.03, 1.92], "O63": [6.55, 7.27, 6.74], "O66": [4.17, 8.18, 6.12], "O67": [10.31, 9.28, 0.93], "O68": [8.15, 11.47, 7.58], "O70": [8.81, 7.27, 5.28], "Si72": [4.26, 3.35, 0.82], "Si73": [5.52, 1.4, 2.84], "Si76": [3.06, 10.98, 7.74], "Si80": [7.94, 1.26, 2.67], "Si88": [5.75, 8.34, 5.77], "Si92": [10.31, 9.73, 10.61], "Si102": [7.23, 3.53, 1.15], "Y110": [6.61, 9.92, 3.66]}}], "notes_on_the_results": {"warnings": ["HSE06 often shares a hole between two O in silica, as at five of our six sites of Al there, where spin resonance finds it on one."]}}